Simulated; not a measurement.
{"formula": "LaAuSb2", "space_group": "P4/nmm", "property": "sound speeds, the Debye temperature, and rough estimates of the thermal conductivity", "method": {"name": "Christoffel's equation for sound, starting from the crystal as relaxed in MS2", "program": "VASP 6.6.1", "run_in": "MS2", "by_quantity": ["Debye temperature, longitudinal speed of sound, transverse speed of sound: MS2, from the elastic constants"], "in_general": "The elastic constants, from strained cells in the ground state's own method, give the speeds and the Debye temperature. Cahill's model gives the conductivity of a glass, and Slack's formula a rough one for the crystal, with no scattering calculated and the anharmonicity guessed from Poisson's ratio. In our test on 51 measured crystals, with r²SCAN's elastic constants, Slack's was typically off by a factor of 2.6, either way. The ground state's own program gives the stresses. Our own scripts fit the elastic constants to them, and apply the published formulas."}, "structure": {"origin_choice": 2, "cell": {"a": 4.429, "c": 10.422}, "sites": [["La", "2c", 0.25, 0.25, 0.2522], ["Au", "2a", 0.75, 0.25, 0], ["Sb", "2b", 0.75, 0.25, 0.5], ["Sb", "2c", 0.25, 0.25, 0.8303]], "relaxed_in": "MS2", "starting_structure": "a measured one from the Crystallography Open Database"}, "values": {"longitudinal_sound_speed_of_a_polycrystal_in_km/s": 3.53, "shear_sound_speed_of_a_polycrystal_in_km/s": 1.89, "Debye_mean_of_the_sound_speeds_in_km/s": 2.1, "highest_sound_speed_in_any_direction_in_km/s": 3.81, "lowest_sound_speed_in_any_direction_in_km/s": 1.62, "acoustic_impedance_of_a_polycrystal_in_MRayl": 33.3, "Debye_temperature_from_the_elastic_constants_in_K": 212, "least_lattice_thermal_conductivity_at_300_K_by_Cahill's_model_in_W/(m_K)": 0.45, "lattice_thermal_conductivity_at_300_K_by_Slack's_formula_in_W/(m_K)": null}, "notes_on_the_results": {"notes": ["Sound, from the elastic constants by VASP's MS2: in a polycrystal 3.53 km/s lengthwise and 1.89 in shear, from a bulk modulus of 72.8 GPa, a shear modulus of 33.6 GPa and a density of 9.41 g/cm³. Its acoustic impedance is 33.3 MRayl.", "The three waves' speeds in km/s are 3.61, 2.25 and 1.91 along a; 3.08, 1.91 and 1.91 along c. Over all directions they range from 1.62 to 3.81.", "Debye temperature: 212 K, from a mean speed of 2.10 km/s, which is over the single crystal's directions and weights the slowest waves most.", "Cahill's model gives 0.45 W/(m K) at 300 K for the conductivity that its lattice would have as a glass, which is roughly the least that it could have.", "In MS2 it is a metal, whose electrons carry and scatter heat, so Slack's estimate is left out."]}, "run_times": {"this_calculation": ["The learned potential PET-OMat, finite-difference Hessian to precondition DFT's relaxation, 4 runs (8 atoms): 7 to 9 s each on 4 vCPUs (AMD EPYC), summing to 31 s.", "VASP, MS2 relaxation in a fixed cell for the elastic constants, 4 runs (8 atoms, 1,575 k-points): from 40 min (3 steps) to 2.1 h (5 steps) on 32 vCPUs, summing to 5.2 h.", "Together these used 168 vCPU-hours."]}}